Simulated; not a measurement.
{"formula": "Ca2WO5", "space_group": "C2", "property": "surface energy and band edges", "of": {"face": "(1 0 0)", "termination": "O, with Ca at 0.16 Å beneath it as cut"}, "method": {"name": "r²SCAN on a slab, with HSE06 for the band edges that are marked so", "program": "dft", "known_error": "In our tests on ten faces, ionisation energies were on average 0.4 eV off in HSE06 and 0.8 in r²SCAN, and up to 1.1 and 1.7 too low (MgO), and seven faces' affinities 0.3 and 0.4 eV off on average, and up to 0.9 and 1.2; the surface energy is untested."}, "notes": ["The band edges are the crystal's own, and leave out the face's states in the gap.", "The cut breaks 21.8 Ca–O (2.30 to 2.69 Å) bonds per nm², for the two new faces together.", "The slab is bare and stoichiometric. A learned potential (PET-OMat) chose its cut and starting positions, from which r²SCAN relaxed it, with its middle held. A reconstruction may have been missed.", "The values leave out spin–orbit coupling.", "The remaining notes are on the crystal's structure and ground state.", "In a wide-gap oxide of Ti, V, Nb, Ta, Mo or W, the gap in r²SCAN is typically 0 to 15% below the measured edge of absorption, by our tests."], "caution": "Some of these results are doubtful; see the notes after them.", "structure": {"cell": {"a": 10.57, "b": 4.236, "c": 6.498, "beta": 124.25}, "sites": [["Ca", "4c", 0.1922, 0, 0.7394], ["W", "2a", 0, 0.0603, 0], ["O", "2a", 0, 0.4826, 0], ["O", "4c", 0.0452, 0.9809, 0.3191], ["O", "4c", 0.2107, -0.0008, 0.125]], "relaxed_in": "r²SCAN", "starting_structure": "a calculated one from the Alexandria database", "slab": {"atoms": 80, "thickness_A": 21.8, "surface_cell": {"a": 7.76, "b": 7.76, "gamma": 66.2}}}, "values": {"surface_energy_J_per_m2": 1.0, "ionisation_energy_eV": 5.7, "electron_affinity_eV": 1.75, "ionisation_energy_hse06_eV": 6.45, "electron_affinity_hse06_eV": 1.39, "gap_at_face_eV": 3.84, "empty_surface_states_below_conduction_bottom_eV": 0.11, "tensile_surface_stress_averaged_over_directions_N_per_m": 2.4, "outer_atoms_move_out_from_slab_middle_A": {"O": {"least": -0.51, "greatest": -0.09}}}, "ground_state": {"method": "r²SCAN", "program": "dft", "energy_above_hull_meV_per_atom": 71, "magnetic_order": "none"}, "notes_on_the_results": {"notes": ["Relaxing doubles the face's cell.", "It moves Ca atoms by up to 2.1 Å, so the values are of a face that has rearranged, and may no longer end as it was cut.", "The remaining notes are on the crystal's structure and ground state.", "Another structure of this formula, one from the Materials Project in space group P2_1/c, lies 29 meV per atom below the crystal."]}, "run_times": {"this_property": ["The learned potential PET-OMat, first guess at the structure, which DFT may not use (8 atoms): 8 s on 4 vCPUs (AMD EPYC).", "The learned potential PET-OMat, screening and relaxations of candidate slabs, 4 runs (at most 128 atoms): from 34 s (1 face) to 7.0 min (14 faces) on 16 vCPUs, summing to 10 min.", "r²SCAN relaxation in a fixed cell, 6 runs (cell with vacuum): from 9 s (24 atoms, 16 k-points, 6 steps) to 78 s (80 atoms, 9 k-points, 9 steps) on 16 vCPUs, summing to 3.0 min.", "r²SCAN single point, 10 runs: from 8 s (8 atoms, 5×5×5 k-mesh) to 32 s (24 atoms, 25 k-points, cell with vacuum) on 4 vCPUs (AMD EPYC), summing to 3.0 min.", "r²SCAN single point, 10 runs: from 16 s (32 atoms, 25 k-points, cell with vacuum) to 5.7 min (80 atoms, 60 k-points, cell with vacuum) on 16 vCPUs (AMD EPYC), summing to 13 min.", "r²SCAN single point with band energies, 3 runs (cell with vacuum): from 41 s (32 atoms, 25 k-points, bands at 43 k-points) to 77 s (80 atoms, 9 k-points, bands at 13 k-points) on 16 vCPUs (AMD EPYC), summing to 2.7 min.", "r²SCAN single point with band energies, 2 runs (8 atoms, bands at 1 k-point): 6 s (45 k-points) and 7 s (75 k-points) on 4 vCPUs (AMD EPYC).", "HSE06 single point with band energies (8 atoms, 45 k-points, bands at 7 k-points): 12 s on 16 vCPUs (AMD EPYC).", "HSE06 single point, 3 runs (cell with vacuum): from 18 s (24 atoms, 9 k-points) to 52 s (48 atoms, 4 k-points) on 16 vCPUs (AMD EPYC), summing to 95 s.", "Together these used 8.5 vCPU-hours.", "These runs were for 5 cuts of its faces together."]}}